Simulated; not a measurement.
{"formula": "Rh2CuSb", "space_group": "I4/mmm", "property": "relaxed structure and formation energy", "method": {"name": "r²SCAN", "program": "dft", "known_error": "On compounds other than oxides and halides in our tests, it missed measured formation enthalpies by 0.06 eV per atom and volumes by 1.6% on average. Its competing phases and elements may have used one too. Put on one zero, their energies agreed within 0.13 meV per atom in nine of ten, but about one magnetic run in fifty ended in another state."}, "notes": ["A learned potential took the relaxation's first steps, and DFT finished it. No distortion of lower symmetry was looked for, except any that an order of spins or orbitals brings, so the crystal may be unstable against one.", "The values with spin–orbit coupling rest on a further run, with no atom moved. All the others leave it out.", "The hull is built from a list of measured and predicted phases of these elements, in the same method. Most of those were relaxed by a learned potential and then loosely by DFT, which in a few left the potential's cell as it was.", "In our tests the cohesive energies of 22 transition metals missed by 0.4 eV per atom on average, and a compound carries its elements' errors in proportion.", "The states at the Fermi level are averaged over about 0.1 eV.", "The formation energy is relative to fcc Rh, fcc Cu and rhombohedral Sb."], "values": {"formation_energy_eV_per_atom": -0.316, "energy_above_hull_meV_per_atom": 0, "cohesive_energy_eV_per_atom": 4.65, "band_gap_eV": 0.0, "states_at_fermi_level_per_eV_per_atom": 0.32, "unenhanced_sommerfeld_coefficient_mJ_per_K2_per_mol_of_atoms": 0.76, "density_g_per_cm3": 11.12, "volume_Å3_per_atom": 14.61, "magnetic_order": "none", "formation_energy_with_spin_orbit_eV_per_atom": -0.31, "band_gap_with_spin_orbit_eV": 0.0, "states_at_fermi_level_with_spin_orbit_per_eV_per_atom": 0.32, "dimensions_of_bonding": 3, "is_polar": false, "nearest_neighbours_Å": {"Rh–Cu": 2.68, "Rh–Sb": 2.68}, "neighbours": {"Rh": "4 Cu at 2.68 Å, 4 Sb at 2.68 Å and 4 Rh at 2.94 Å [cuboctahedron]", "Cu": "8 Rh at 2.68 Å and 4 Sb at 2.94 Å [cuboctahedron]", "Sb": "8 Rh at 2.68 Å and 4 Cu at 2.94 Å [cuboctahedron]"}, "lowest_mixture_of_other_formulas": [{"formula": "Rh3Cu2Sb", "space_group": "P-3m1", "share_of_atoms": 0.5, "formation_energy_eV_per_atom": -0.211, "structure_is_from": "OQMD"}, {"formula": "Rh3Sb2", "space_group": "Cmcm", "share_of_atoms": 0.417, "formation_energy_eV_per_atom": -0.449, "structure_is_from": "our own calculations"}, {"formula": "Cu", "share_of_atoms": 0.083}], "energy_above_that_mixture_meV_per_atom": -23}, "structure": {"cell": {"a": 4.155, "c": 6.77}, "sites": [["Rh", "4d", 0, 0.5, 0.25], ["Cu", "2a", 0, 0, 0], ["Sb", "2b", 0, 0, 0.5]], "relaxed_in": "r²SCAN", "before_relaxation": {"source": "a calculated one from the Open Quantum Materials Database", "space_group": "I4/mmm", "cell": {"a": 4.205, "c": 6.79}, "sites": [["Rh", "4d", 0, 0.5, 0.25], ["Cu", "2a", 0, 0, 0], ["Sb", "2b", 0, 0, 0.5]]}}, "notes_on_the_results": {"notes": ["Another structure of this formula, one from the Materials Project in space group Fm-3m, lies 22 meV per atom above the crystal.", "The relaxed crystal is itself among the listed phases, one from OQMD.", "No lower state came from starting with parallel spins."]}, "run_times": {"relaxation_and_ground_state": ["The learned potential PET-MAD, first guess at the structure, which DFT may not use (4 atoms): 14 s on 4 vCPUs (Intel Xeon).", "r²SCAN single point, 4 runs (4 atoms): from 5 s (600 k-points, light settings) to 8 s (600 k-points, spin-polarised, light settings) on 4 vCPUs (AMD EPYC), summing to 27 s.", "r²SCAN relaxation (4 atoms, 9×9×9 k-mesh, 6 steps): 10 s on 4 vCPUs (AMD EPYC).", "r²SCAN relaxation (4 atoms, 3,888 k-points, 5 steps): 10 s on 16 vCPUs (AMD EPYC).", "r²SCAN single point with band energies (4 atoms, 800 k-points, bands at 301 k-points): 11 s on 4 vCPUs (AMD EPYC).", "r²SCAN single point with density of states (4 atoms, 14×14×14 k-mesh): 16 s on 4 vCPUs (AMD EPYC).", "r²SCAN+SOC single point with density of states (4 atoms, 14×14×14 k-mesh): 17 s on 16 vCPUs (AMD EPYC).", "Together these used 12 vCPU-minutes."]}}